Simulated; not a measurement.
{"formula": "La4CoSnBi", "space_group": "Cmcm", "property": "magnetic ground state among collinear orders", "method": {"name": "r²SCAN", "program": "dft", "known_error": "On metals of V to Ni other than oxides and halides in our tests, it told rightly whether a magnet has a net moment or is an antiferromagnet in 82 of 96, made strong magnets' net moments 14% too large on average, and gave moments to 13 of 22 that have no magnetic order. Its competing phases and elements may have used any of our builds. Put on one zero, their energies agreed within 0.13 meV per atom in nine of ten, but about one magnetic run in fifty ended in another state."}, "notes": ["The values leave out spin–orbit coupling.", "r²SCAN puts the magnetic metals Cr, Fe and Co too low in energy beside many of their compounds, so one that has been made can seem unstable, most of all where that element is among its competing phases."], "structure": {"cell": {"a": 7.086, "b": 17.838, "c": 7.092}, "sites": [["La", "4c", 0, 0.0753, 0.25], ["La", "4c", 0, 0.4197, 0.25], ["La", "8d", 0.25, 0.25, 0], ["Co", "4c", 0, 0.2508, 0.25], ["Sn", "4c", 0, 0.8906, 0.25], ["Bi", "4c", 0, 0.6075, 0.25]], "relaxed_in": "r²SCAN", "starting_structure": "a calculated one from the Alexandria database"}, "values": {"magnetic_order": "none", "kind_of_order_is_decided_in_this_method": true, "net_moment_μB_per_formula_unit": 0.0}, "ground_state": {"method": "r²SCAN", "program": "dft", "energy_above_hull_meV_per_atom": 14}, "notes_on_the_results": {"notes": ["No lower state came from starting with parallel spins."]}}